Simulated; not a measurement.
{"property": "binding of a point defect to a dislocation", "host": "SiC", "host_structure": "4H", "dislocation": "basal 90° Shockley partial", "burgers_vector": "1/3⟨1-100⟩, 1.78 Å long", "line": "⟨11-20⟩", "glide_plane": "(0001)", "core": "C core", "form": "glide set, with the single-period reconstruction, which in r²SCAN lies 0.08 eV/Å above the lowest form found", "defect": "V in place of Si", "series": ["Substitutes for Si, and its vacancy, at the basal 90° Shockley partial (C core; single period) in 4H-SiC, by defect", "V in place of Si at the dislocations of 4H-SiC, by dislocation"], "definition": "The defect's energy in the perfect crystal less that at its best place found at the core, each over the same cell without it, so that a positive value means attraction. The defect is defined by the atoms added and removed, and may take any shape. The main value has the Fermi level at the middle of each method's own gap, and on each side the charge that HSE06 makes stable there, among those found. The cores' own bands keep their filling.", "cell": "A periodic cell of 896 atoms, 12.3 Å long along the line, has two straight dislocations of opposite sign, joined by a ribbon of single Shockley stacking fault. Each lies 19 Å from the nearest other, and the cell was strained to cancel its mean stress, except along the line. The two cores are chemically unlike. One dislocation takes the defect.", "method": "Plane-wave PAW DFT in our DFT code, at 0 K, with no vibrations or spin–orbit coupling. Every run has a cutoff of 330 eV (the middle of its fade, and below the program's default for many elements) and Gaussian smearing of 0.01 eV. r²SCAN relaxed the structures, at its own lattice. The values in HSE06 and a dielectric-dependent r²SCAN hybrid (15.1% exact exchange, which is 1/ε∞ in r²SCAN) are single points on those. Each supercell's energy follows our DFT code's search for lower electronic states, magnetic ones included. The reference is a perfect supercell of 896 atoms with the same length along the line. Forces are under 0.02 eV/Å, at the k-point (¼, ¼, ¼). Charged cells have Kumagai and Oba's correction, with r²SCAN's static permittivity (a mean of 10.0), and the two cells are aligned by the potential at the atoms farthest from the cores. A charge counts only where our own test finds its carriers bound to the defect, and not spread through the cell or along a core. A carrier that only a hybrid's own relaxation would trap is missed.", "search": "At the core the learned potential PET-OMat made 56 relaxations, from unlike sites and from random leaps. At each charge of the main search another learned potential relaxed 33 starts. DFT relaxed 9 structures: the lowest of those and some sites picked for their strain or bonding, and at other charges its own lowest. The perfect crystal was searched likewise, with 6 in DFT.", "known_errors": "This kind of calculation missed its small check against measurements. In Si, r²SCAN binds neutral O 44% and neutral B 90% more strongly than measured, and neutral Au 53% more weakly, though measurements average over sites. A weaker check of sites, mostly against images of nitride alloys, passed with 9 of 10: in eight cases in GaN, AlN and diamond (four from one experiment) r²SCAN puts the solute on the observed side of the core, as its size alone would, and in GaN it picks the dislocation that gathers more Al, but not the one that gathers more Mg. Binding energies in other hosts, and the charge levels, are unchecked. In 15 repeats, a cell with 1.8 times the atoms changed r²SCAN's binding by 0.025 eV (3%) on average, and by up to 0.08 eV (20%) for a charged dopant in GaAs. In 5, a longer line changed it by 0.016 eV (1%) on average. In 29 random cases, two searches from different seeds, one twice as wide and neither with exchanges of atoms, gave main values within 0.05 eV in 25. For a vacancy and an interstitial in SiC they differed by 0.6 and 0.7 eV (19 and 66%). In 6 cases the energy at some charge differed by over 0.1 eV, so the other charges and the levels are less sure. On 67 bindings in 14 semiconductors, r²SCAN in VASP differed by 0.024 eV (2%) on average, and at most by 0.18 eV (43%), for Cu in InP. That leaves out five in which VASP ended in another spin state, and those in which it gave no value. In 58 tests of r²SCAN, PBEsol and RPBE on small cells, these settings gave forces within 0.5% of those at 600 eV with the default cores.", "charge": {"at_the_core": 0, "in_the_perfect_crystal": 0}, "binding_energy_eV": {"r²SCAN": 1.23, "HSE06": 1.23, "dielectric-dependent r²SCAN hybrid": 1.23}, "by_charge": {"+1": {"r²SCAN at the core": "4 C at 1.85–2.08 Å, 0.0 μB", "r²SCAN in the perfect crystal": "4 C at 1.92–1.93 Å, 0.0 μB", "binding_eV": {"r²SCAN": 1.15, "HSE06": 1.16}}, "0": {"r²SCAN at the core": "4 C at 1.88–2.13 Å, 1.0 μB", "r²SCAN in the perfect crystal": "4 C at 1.96–1.99 Å, 1.0 μB", "binding_eV": {"r²SCAN": 1.23, "HSE06": 1.23}}, "−1": {"r²SCAN at the core": "4 C at 1.91–2.18 Å, 2.0 μB", "r²SCAN in the perfect crystal": "4 C at 2.02–2.05 Å, 2.0 μB", "binding_eV": {"r²SCAN": 1.14, "HSE06": 1.06}}}, "charge_levels": {"about": "Transitions between the charges that count, in eV above the perfect crystal's valence edge, so with no shallow, hydrogen-like ones. HSE06 has only the charges that r²SCAN makes stable in or near its gap, at the core or in the crystal. The core's are given only within the window in which the clean core stays neutral, as judged by the clean array's bands and by opening a bond to trap two carriers.", "r²SCAN": {"crystal's_gap": 2.61, "in_the_perfect_crystal": {"+1/0": 0.98, "0/−1": 1.76}, "window": [0.51, 2.07], "at_the_core": {"+1/0": 0.9, "0/−1": 1.85}, "binding_eV_with_the_Fermi_level_at_the_window's_ends": [1.15, 1.14]}, "HSE06": {"crystal's_gap": 3.14, "in_the_perfect_crystal": {"+1/0": 1.05, "0/−1": 1.96}, "window": [0.51, 2.61], "at_the_core": {"+1/0": 0.98, "0/−1": 2.13}, "binding_eV_with_the_Fermi_level_at_the_window's_ends": [1.16, 1.06]}}, "structures_in_r²SCAN": {"about": "Of the main states. Atoms are given in Å from the guest, with z along the line, and at the core y normal to (0001). The crystal's nearest neighbours are 1.89 Å apart. A Löwdin charge depends on its basis, and suits only a comparison of the two places.", "clean_core": {"period_ang": 3.08, "in_6.16_ang_of_line": {"rings_of_3_4_5_or_7_atoms": {"5": 2, "7": 6}, "atoms_without_their_four_usual_neighbours": {"C bonded to 1 C and 3 Si": 4}}, "shortest_and_longest_bonds_ang": {"Si–C": [1.82, 1.99], "C–C": [1.72, 1.72]}, "least_and_greatest_bond_angle_deg": [96, 134]}, "at_the_core": {"ang_from_the_core's_middle": 1.5, "side": "away from the extra half-plane (stretched)", "clean_site's_Voronoi_volume_percent_over_the_crystal's": 2.7, "clean_site's_neighbours": {"C": 4}, "electron's_potential_energy_at_the_clean_site_over_the_far_atoms'_eV": -0.18, "nearest_atoms": "4 C at 1.88–2.13 Å", "ang_off_its_site": 0.17, "host_atoms_that_moved_over_0.3_bonds": 0, "Lowdin_charge_e": 1.08, "moment_added_to_the_cell_muB": 1.0, "guest's_Hirshfeld_moment_muB": 0.92, "atoms": ["V 0.00 0.00 0.00", "C -0.61 -0.79 -1.59", "C -0.81 -0.74 1.70", "C -0.08 2.00 -0.34", "C 2.03 -0.58 -0.25", "C -2.15 -0.70 -0.81", "Si -0.24 -2.57 1.28", "Si -1.02 2.54 1.18", "Si 0.14 0.03 3.04", "Si 2.84 0.10 1.28", "Si 1.73 2.60 -0.32", "Si 0.20 0.03 -3.16", "Si -3.06 0.05 0.84", "Si -0.22 -2.62 -1.82", "C -2.30 -0.75 2.29", "Si -1.01 2.56 -1.90", "Si 2.32 -2.43 -0.29", "C -0.05 1.93 2.77", "Si 2.88 0.10 -1.77"]}, "in_the_perfect_crystal": {"nearest_atoms": "4 C at 1.96–1.99 Å", "ang_off_its_site": 0.06, "host_atoms_that_moved_over_0.3_bonds": 0, "Lowdin_charge_e": 1.13, "moment_added_to_the_cell_muB": 1.0, "guest's_Hirshfeld_moment_muB": 0.92, "relaxation_volume_from_the_cell's_pressure_ang3": 3.9, "atoms": ["V 0.00 0.00 0.00", "C 0.94 -0.58 -1.62", "C 0.92 -0.61 1.63", "C -1.87 -0.61 0.02", "C 0.01 1.99 -0.01", "Si 0.89 -2.47 -1.54", "Si -1.80 -2.48 0.01", "Si 0.90 -2.48 1.57", "C 0.00 -3.08 0.01", "Si -2.68 0.06 -1.53", "Si 2.67 0.06 1.55", "Si 0.00 0.06 -3.09", "Si 2.69 0.06 -1.54", "Si -0.01 0.06 3.11", "Si -2.69 0.06 1.56", "Si -0.89 2.57 1.54", "Si -0.90 2.58 -1.54", "Si 1.78 2.58 0.01"]}}, "run_times": ["r²SCAN relaxation of the host alone in the dipole's cell, with a search for lower electronic states, in our DFT code (896 atoms): 529 s on 32 vCPUs (AMD EPYC).", "a search of a defect's sites and shapes, with the learned potential PET-OMat, 2 runs (896 atoms): 271 to 385 s each on 16 vCPUs (AMD EPYC).", "r²SCAN relaxation of the defect in the dipole's cell, with a search for lower electronic states, in our DFT code, 9 runs (896 atoms): 61 to 93 s each on one H100.", "relaxations with a learned potential, and not DFT, 6 runs (896 atoms): 6 to 9 s each on one shared H100.", "HSE06 single point of the defect in the dipole's cell, with a search for lower electronic states, in our DFT code, 3 runs (896 atoms): 92 to 137 s each on one H100.", "HSE06 single point of the host alone in the dipole's cell, with a search for lower electronic states, in our DFT code (896 atoms): 61 s on one H200.", "r²SCAN relaxation of carriers that the clean core traps, in the dipole's cell, with a search for lower electronic states, in our DFT code, 2 runs (896 atoms): 3,020 to 3,118 s each on 32 vCPUs (AMD EPYC).", "dielectric-dependent r²SCAN hybrid single point of the defect in the dipole's cell, with a search for lower electronic states, in our DFT code (896 atoms): 123 s on one H100.", "dielectric-dependent r²SCAN hybrid single point of the host alone in the dipole's cell, with a search for lower electronic states, in our DFT code (896 atoms): 83 s on one H100.", "r²SCAN relaxation of the host alone in the perfect supercell, with a search for lower electronic states, in our DFT code (896 atoms): 455 s on 32 vCPUs (AMD EPYC).", "r²SCAN relaxation of the defect in the perfect supercell, with a search for lower electronic states, in our DFT code, 6 runs (896 atoms): 897 to 2,443 s each on 32 vCPUs (AMD EPYC, Intel Xeon).", "HSE06 single point of the defect in the perfect supercell, with a search for lower electronic states, in our DFT code, 2 runs (896 atoms): 77 to 284 s each on one H200.", "HSE06 single point of the host alone in the perfect supercell, with a search for lower electronic states, in our DFT code (896 atoms): 61 s on one H200.", "HSE06 single point of the defect in the perfect supercell, with a search for lower electronic states, in our DFT code (896 atoms): 83 s on one H100.", "dielectric-dependent r²SCAN hybrid single point of the defect in the perfect supercell, with a search for lower electronic states, in our DFT code (896 atoms): 246 s on one H200.", "dielectric-dependent r²SCAN hybrid single point of the host alone in the perfect supercell, with a search for lower electronic states, in our DFT code (896 atoms): 88 s on one H100."]}